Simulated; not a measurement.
{"formula": "Y2NiIr3Ge4", "space_group": "P-4m2", "property": "plasma frequency and Fermi velocity", "method": {"name": "r²SCAN", "program": "The DFT code and BoltzTraP2 26.3.1", "known_error": "In our tests on 28 metals, its plasma frequencies missed the measured ones by 13% in the median and were mostly too high, most of all in the magnets Fe and FeSn, at 1.7 and 2.6 times the measured."}, "notes": ["BoltzTraP2 interpolated the bands from 288 irreducible k-points. The sums over the Fermi surface are at 300 K, without spin–orbit coupling. The plasma frequency is Drude's, unscreened. All electrons are taken to have one mean free path λ, which isn't calculated. Correlations that make electrons heavier are left out.", "These are the figures of the magnetic order that is given, and can change much with that order.", "The remaining notes are on the crystal's structure and ground state.", "r²SCAN can give a metal moments that are too large, or that the real one lacks, and can choose the wrong order."], "caution": "The crystal's structure or ground state is in some doubt; see the notes after the results.", "structure": {"cell": {"a": 4.147, "c": 10.143}, "sites": [["Y", "2g", 0, 0.5, 0.2512], ["Ni", "1a", 0, 0, 0], ["Ir", "1b", 0.5, 0.5, 0], ["Ir", "2g", 0, 0.5, 0.6322], ["Ge", "1c", 0.5, 0.5, 0.5], ["Ge", "1d", 0, 0, 0.5], ["Ge", "2g", 0, 0.5, 0.8704]], "relaxed_in": "r²SCAN", "starting_structure": "a calculated one from the Alexandria database"}, "values": {"plasma_frequency_eV": 4.04, "rms_fermi_velocity_1e5_m_per_s": 4.93, "resistivity_times_mean_free_path_1e-16_ohm_m2": 15.9, "lowest_plasma_frequency_eV": 2.23, "highest_plasma_frequency_eV": 4.69, "resistivity_times_mean_free_path_along_best_axis_1e-16_ohm_m2": 11.9, "resistivity_times_mean_free_path_along_worst_axis_1e-16_ohm_m2": 47.7, "spin_polarisation_of_current_percent": 13}, "ground_state": {"method": "r²SCAN", "program": "dft", "energy_above_hull_meV_per_atom": 61, "magnetic_order": "ferromagnetic", "kind_of_order_is_decided_in_this_method": false}, "notes_on_the_results": {"notes": ["The plasma frequency is 4.69 eV in the ab plane and 2.23 along c, with a root mean square of 4.04.", "The resistivity times λ is 11.9 × 10⁻¹⁶ Ω m² in the ab plane and 47.7 along c, with a harmonic mean of 15.9.", "The mean plasma frequency is 3.03 eV for the majority spin and 2.66 eV for the minority spin, which add in squares. In these sums the two spins have 0.23 and 0.21 states per eV and atom, with root-mean-square velocities of 5.14 and 4.71 × 10⁵ m/s. With one relaxation time, the current's spin polarisation is 13%, in favour of the majority spin.", "The remaining notes are on the crystal's structure and ground state.", "The magnetic order is undecided, since the lowest states are too close to rank with confidence."]}, "run_times": {"this_property": ["r²SCAN single point with band energies, 5 runs (10 atoms, 576 k-points, spin-polarised): from 23 s (bands at 50 k-points) to 58 s (bands at 320 k-points) on 16 vCPUs (AMD EPYC), summing to 3.6 min.", "BoltzTraP2, band interpolation and Boltzmann transport, 3 runs (10 atoms, 16 bands): from 8 s (50 irreducible k-points) to 10 s (288 irreducible k-points) on 4 vCPUs (AMD EPYC), summing to 26 s.", "Together these used 60 vCPU-minutes."]}}